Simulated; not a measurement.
{"formula": "MgCoF5", "space_group": "P2_1/c", "property": "magnetic ground state among collinear orders", "method": {"name": "r²SCAN+U (U = 2.3 eV on Co)", "program": "dft", "known_error": "On oxides and halides with a U in our tests, it told rightly whether a magnet has a net moment or is an antiferromagnet in 158 of 184, missed measured ordered moments by 0.3 μB on average, and gave an order to 10 of 11 that really have none. Its competing phases and elements may have used any of our builds. Put on one zero, their energies agreed within 0.13 meV per atom in nine of ten, but about one magnetic run in fifty ended in another state."}, "notes": ["The moments are spins alone, and a site's is that within a sphere whose radius is about 0.4 of its atom's shortest bond.", "A label such as F1 counts that element's sites, in the structure's order.", "In our tests on five chlorides and bromides, the gap in r²SCAN with a U was up to 1.5 eV too narrow. We have tested no fluoride, whose gap may be several eV too narrow."], "caution": "Some of these results are doubtful; see the notes after them.", "values": {"magnetic_order": "antiferromagnetic", "kind_of_order_is_decided_in_this_method": true, "net_moment_μB_per_formula_unit": 0.0, "site_moments_μB": {"Co": [3.11, -3.11], "F1": [0.1, -0.1], "F2": [0.09, -0.09], "F3": [0.12, -0.12], "F5": [0.14, -0.14]}, "list_of_orders": [{"order": "the ground state's order (spins opposed in all of the Co–Co pairs at 3.66 Å, none at 5.06 Å and all at 5.17 Å)", "energy_meV_per_magnetic_atom": -19.3}, {"order": "spins opposed in all of the Co–Co pairs at 3.66 Å, all at 5.06 Å and none at 5.17 Å", "energy_meV_per_magnetic_atom": -18.8}, {"order": "spins opposed in all of the Co–Co pairs at 3.66 Å, half at 5.06 Å and 1/3 at 5.17 Å", "energy_meV_per_magnetic_atom": -18.2}, {"order": "spins opposed in all of the Co–Co pairs at 3.66 Å, half at 5.06 Å and 2/3 at 5.17 Å", "energy_meV_per_magnetic_atom": -18.1}, {"order": "parallel spins", "energy_meV_per_magnetic_atom": 0}]}, "structure": {"cell": {"a": 5.061, "b": 9.464, "c": 7.321, "beta": 109.31}, "sites": [["Mg", "4e", 0.0254, 0.0142, 0.2299], ["Co", "4e", 0.3943, 0.2416, 0.6234], ["F", "4e", 0.0882, 0.1172, 0.6021], ["F", "4e", 0.1412, 0.1081, 0.0081], ["F", "4e", 0.2938, 0.6405, 0.3378], ["F", "4e", 0.3284, 0.1769, 0.3557], ["F", "4e", 0.3641, 0.5967, 0.7704]], "relaxed_in": "r²SCAN+U (U = 2.3 eV on Co)", "starting_structure": "a calculated one from the Alexandria database"}, "ground_state": {"method": "r²SCAN+U", "program": "dft", "energy_above_hull_meV_per_atom": 48}, "notes_on_the_results": {"notes": ["By their coarse meshes of k-points, the list's energies can be several meV off.", "Another structure of this formula, one built by analogy with a form of ZnCoF₅, in space group P-1, lies 14 meV per atom below the crystal.", "Spins are opposed in all of the Co–Co pairs at 3.66 Å and in none at 5.06 Å. The spins form alternating (1 0 −1) layers, 2.4 Å apart.", "This is the lowest state found from 15 collinear starts. The list's distances and energies, per Co, are from rougher runs with fewer k-points, on the structure relaxed from parallel spins. With the two compared states relaxed and with the full k-points, this state lies 20 meV per Co below parallel spins. The list leaves out further states, from −10.4 up.", "The electrons with a U may settle in several states, and this is the lowest that a search found in this cell."]}}